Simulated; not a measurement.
{"series": "Capture at the (-2/-3) level of Li_Al in wurtzite AlN, alone and with a neighbouring defect", "what_changes": "the neighbour", "about": "These values are gathered from the members' own records, and the series may have further members that aren't given here. A pair of members is compared in the methods that have both. The methods disagree on it if two put it in opposite orders, each by more than any stated margin, and it's otherwise too close to tell if one is within that margin. Signs are counted likewise. A percentage is null where the mean size is within the margin. Agreement between methods doesn't show that they're right.", "quantities": [{"quantity": "the level above the valence band, in eV", "methods_and_checks": ["DFT, in supercells of 120 to 224 sites, with the screened hybrid HSE06, r²SCAN with 1/ε∞ of exact exchange (DD-r²SCAN), the middle-range hybrid HISS and plain r²SCAN. Each has its own band edges and its own curves, along the line between the two charges' minima. A small v is a vacancy. HSE06's levels passed their lab check, missing 55 measured ones, mostly in Si, Ge and GaN, by 0.13 eV on average (10% of the gap), while HISS's and r²SCAN's failed it. HSE06's differences within a host missed by 0.14 eV, nearly their own mean size, its only three in oxides were about 0.4 eV too shallow, and no gate oxide or silicon nitride was checked."], "members": [{"member": "Li_Al–H_i", "note": "-2 is never the stable charge. Its own record has further notes.", "HSE06": 3.46, "DD-r²SCAN": 3.96, "HISS": 3.86, "r²SCAN": 2.95}, {"member": "Li_Al–Li_Al", "note": "Its own record has further notes.", "HSE06": 2.18, "DD-r²SCAN": 2.74, "HISS": 2.68, "r²SCAN": 1.7}, {"member": "Be_Al–Li_Al", "note": "Its own record has further notes.", "HSE06": 2.79, "DD-r²SCAN": 3.36, "HISS": 3.32, "r²SCAN": 2.27}, {"member": "C_N–Li_Al", "note": "Its own record has further notes.", "HSE06": 4.0, "DD-r²SCAN": 4.6, "HISS": 4.57, "r²SCAN": 3.5}, {"member": "Li_Al–Mg_Al", "note": "Its own record has further notes.", "HSE06": 2.71, "DD-r²SCAN": 3.29, "HISS": 3.24, "r²SCAN": 2.21}, {"member": "Ca_Al–Li_Al", "note": "Its own record has further notes.", "HSE06": 2.58, "DD-r²SCAN": 3.15, "HISS": 3.08, "r²SCAN": 2.12}, {"member": "Li_Al–Zn_Al", "note": "Its own record has further notes.", "HSE06": 2.76, "DD-r²SCAN": 3.33, "HISS": 3.27, "r²SCAN": 2.29}], "agreement": {"margin": 0.03, "all methods": {"on_each_member's_sign": {"agree": 7, "disagree": 0}, "on_each_pair's_order": {"agree": 19, "disagree": 0, "too_close_to_tell": 2}}, "DD-r²SCAN against HSE06": {"on_each_member's_sign": {"agree": 7, "disagree": 0}, "on_each_pair's_order": {"agree": 20, "disagree": 0, "too_close_to_tell": 1}, "mean_difference": 0.564, "mean_absolute_difference_as_percent_of_the_mean_size": 19.3, "mean_absolute_difference_in_changes_between_members_as_percent_of_their_mean_size": 4.7}, "HISS against HSE06": {"on_each_member's_sign": {"agree": 7, "disagree": 0}, "on_each_pair's_order": {"agree": 19, "disagree": 0, "too_close_to_tell": 2}, "mean_difference": 0.506, "mean_absolute_difference_as_percent_of_the_mean_size": 17.3, "mean_absolute_difference_in_changes_between_members_as_percent_of_their_mean_size": 8.2}, "r²SCAN against HSE06": {"on_each_member's_sign": {"agree": 7, "disagree": 0}, "on_each_pair's_order": {"agree": 20, "disagree": 0, "too_close_to_tell": 1}, "mean_difference": -0.491, "mean_absolute_difference_as_percent_of_the_mean_size": 16.8, "mean_absolute_difference_in_changes_between_members_as_percent_of_their_mean_size": 3.8}}}, {"quantity": "the mean of the two charges' relaxation energies, in eV", "methods_and_checks": ["DFT, in supercells of 120 to 224 sites, with the screened hybrid HSE06, r²SCAN with 1/ε∞ of exact exchange (DD-r²SCAN), the middle-range hybrid HISS and plain r²SCAN. Each has its own band edges and its own curves, along the line between the two charges' minima. A small v is a vacancy. These missed their lab check: 20 in HSE06, mostly in GaN, were too large by 0.17 eV on average (53% of their mean), as an offset and not a factor, though changes within a host were good to 28%."], "members": [{"member": "Li_Al–H_i", "note": "-2 is never the stable charge. Its own record has further notes.", "HSE06": 1.56, "DD-r²SCAN": 1.69, "HISS": 1.75, "r²SCAN": 1.46}, {"member": "Li_Al–Li_Al", "note": "Its own record has further notes.", "HSE06": 0.81, "HISS": 1.01, "r²SCAN": 0.58}, {"member": "Be_Al–Li_Al", "note": "Its own record has further notes.", "DD-r²SCAN": 0.98, "HISS": 1.04, "r²SCAN": 0.79}, {"member": "C_N–Li_Al", "note": "Its own record has further notes.", "DD-r²SCAN": 1.17, "HISS": 1.24, "r²SCAN": 1.04}, {"member": "Li_Al–Mg_Al", "note": "Its own record has further notes.", "HSE06": 0.83, "DD-r²SCAN": 0.9, "HISS": 0.96, "r²SCAN": 0.71}, {"member": "Ca_Al–Li_Al", "note": "Its own record has further notes.", "HSE06": 0.84, "DD-r²SCAN": 0.96, "HISS": 1.04}, {"member": "Li_Al–Zn_Al", "note": "Its own record has further notes.", "HSE06": 0.77, "DD-r²SCAN": 0.85, "HISS": 0.9, "r²SCAN": 0.63}]}, {"quantity": "the classical barrier to capturing an electron, in eV, where the level is in the gap and the curves give one under 2.5", "methods_and_checks": ["DFT, in supercells of 120 to 224 sites, with the screened hybrid HSE06, r²SCAN with 1/ε∞ of exact exchange (DD-r²SCAN), the middle-range hybrid HISS and plain r²SCAN. Each has its own band edges and its own curves, along the line between the two charges' minima. A small v is a vacancy. These missed their lab check: half of 16 in HSE06 were 0.12 to 2.3 eV where the measured activation energy is under 0.09, so a high one doesn't show that the real capture is slow."], "members": [{"member": "Li_Al–H_i", "note": "-2 is never the stable charge. Its own record has further notes.", "HSE06": 0.01, "DD-r²SCAN": 0.05, "HISS": 0.06, "r²SCAN": 0.0}, {"member": "Li_Al–Li_Al", "note": "Its own record has further notes. HSE06's, DD-r²SCAN's, HISS's and r²SCAN's rest on an extended curve."}, {"member": "Be_Al–Li_Al", "note": "Its own record has further notes."}, {"member": "C_N–Li_Al", "note": "Its own record has further notes."}, {"member": "Li_Al–Mg_Al", "note": "Its own record has further notes."}, {"member": "Ca_Al–Li_Al", "note": "Its own record has further notes. HSE06's is over 2.5."}, {"member": "Li_Al–Zn_Al", "note": "Its own record has further notes."}]}, {"quantity": "the classical barrier to capturing a hole, in eV, where the level is in the gap and the curves give one under 2.5", "methods_and_checks": ["DFT, in supercells of 120 to 224 sites, with the screened hybrid HSE06, r²SCAN with 1/ε∞ of exact exchange (DD-r²SCAN), the middle-range hybrid HISS and plain r²SCAN. Each has its own band edges and its own curves, along the line between the two charges' minima. A small v is a vacancy. These missed their lab check: half of 16 in HSE06 were 0.12 to 2.3 eV where the measured activation energy is under 0.09, so a high one doesn't show that the real capture is slow."], "members": [{"member": "Li_Al–H_i", "note": "-2 is never the stable charge. Its own record has further notes. HSE06's is 1.6 to 2.5, by where the extension begins. HISS's rests on an extended curve."}, {"member": "Li_Al–Li_Al", "note": "Its own record has further notes. HSE06's, DD-r²SCAN's and HISS's rest on an extended curve."}, {"member": "Be_Al–Li_Al", "note": "Its own record has further notes. HSE06's, DD-r²SCAN's and HISS's rest on an extended curve."}, {"member": "C_N–Li_Al", "note": "Its own record has further notes. HSE06's is over 2.5. r²SCAN's rests on an extended curve."}, {"member": "Li_Al–Mg_Al", "note": "Its own record has further notes. HSE06's, DD-r²SCAN's, HISS's and r²SCAN's rest on an extended curve."}, {"member": "Ca_Al–Li_Al", "note": "Its own record has further notes. HSE06's is 1.1 to 2.2, by where the extension begins. DD-r²SCAN's and HISS's rest on an extended curve. In HSE06 the range of the hole's barrier includes an extension from a point at which two orbitals seem to mix, which tends to be too high."}, {"member": "Li_Al–Zn_Al", "note": "Its own record has further notes. HSE06's is 1.8 to over 2.5, by where the extension begins. In HSE06 the range of the hole's barrier includes an extension from a point at which two orbitals seem to mix, which tends to be too high."}]}]}